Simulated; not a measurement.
{"formula": "Th2Hg", "space_group": "I4/mcm", "property": "Bader charges", "method": {"name": "r²SCAN, with Bader's analysis of the density", "program": "our DFT code", "known_error": "In our tests on over 100 crystals, our DFT code's and VASP's mean charges of an element differed by 0.01 e in the median, and by about 0.3 e at most, in perchlorates, where our DFT code's match a calculation with all the electrons."}, "notes": ["A Bader charge is not an oxidation state: in a salt it's usually smaller, and in an alloy it also counts how the atoms share the space.", "Our own script averages the atoms' charges, and gives any maximum of the density on a bond between two like atoms of a non-metal or metalloid to those atoms.", "Electrons between the atoms, as in an electride, count as an atom's unless the density has a maximum there.", "The values leave out spin–orbit coupling."], "structure": {"cell": {"a": 7.778, "c": 5.876}, "sites": [["Th", "8h", 0.1538, 0.6538, 0], ["Hg", "4a", 0, 0, 0.25]], "relaxed_in": "r²SCAN", "starting_structure": "a measured one from the Crystallography Open Database"}, "values": {"mean_charges_e": {"Th": 0.66, "Hg": -1.32}, "mean_basin_volumes_Å3": {"Th": 30.7, "Hg": 27.5}}, "ground_state": {"method": "r²SCAN", "program": "our DFT code", "energy_above_hull_meV_per_atom": 0, "magnetic_order": "none"}, "run_times": {"this_property": ["Our DFT code, r²SCAN single point with Bader charges (6 atoms, 500 k-points): 20 s on 4 vCPUs (AMD EPYC)."]}}